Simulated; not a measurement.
{"formula": "LaNi3PdB", "space_group": "P6/mmm", "property": "plasma frequency and Fermi velocity", "method": {"name": "r²SCAN", "program": "The DFT code and BoltzTraP2 26.3.1", "known_error": "In our tests on 28 metals, its plasma frequencies missed the measured ones by 13% in the median and were mostly too high, most of all in the magnets Fe and FeSn, at 1.7 and 2.6 times the measured."}, "notes": ["BoltzTraP2 interpolated the bands from 259 irreducible k-points. The sums over the Fermi surface are at 300 K, without spin–orbit coupling. The plasma frequency is Drude's, unscreened. All electrons are taken to have one mean free path λ, which isn't calculated. Correlations that make electrons heavier are left out."], "values": {"plasma_frequency_eV": 3.55, "rms_fermi_velocity_1e5_m_per_s": 3.98, "resistivity_times_mean_free_path_1e-16_ohm_m2": 16.9, "lowest_plasma_frequency_eV": 2.46, "highest_plasma_frequency_eV": 5.07, "resistivity_times_mean_free_path_along_best_axis_1e-16_ohm_m2": 9.21, "resistivity_times_mean_free_path_along_worst_axis_1e-16_ohm_m2": 28.9}, "structure": {"cell": {"a": 5.164, "c": 7.155}, "sites": [["La", "1a", 0, 0, 0], ["La", "1b", 0, 0, 0.5], ["Ni", "6i", 0.5, 0, 0.3077], ["Pd", "2c", "1/3", "2/3", 0], ["B", "2d", "1/3", "2/3", 0.5]], "relaxed_in": "r²SCAN", "starting_structure": "a calculated one from the Open Quantum Materials Database"}, "ground_state": {"method": "r²SCAN", "program": "dft", "energy_above_hull_meV_per_atom": 1, "magnetic_order": "none"}, "notes_on_the_results": {"notes": ["The plasma frequency is 2.46 eV in the ab plane and 5.07 along c, with a root mean square of 3.55. On their own k-mesh, these sums have 0.42 states per eV and atom at the Fermi level.", "The resistivity times λ is 28.9 × 10⁻¹⁶ Ω m² in the ab plane and 9.21 along c, with a harmonic mean of 16.9."]}, "run_times": {"this_property": ["r²SCAN single point with band energies (12 atoms, 384 k-points, bands at 48 k-points): 20 s on 4 vCPUs (AMD EPYC).", "r²SCAN single point with band energies, 4 runs (12 atoms, 384 k-points): from 11 s (bands at 105 k-points) to 20 s (bands at 320 k-points) on 16 vCPUs (AMD EPYC), summing to 62 s.", "BoltzTraP2, band interpolation and Boltzmann transport, 3 runs (12 atoms): from 4 s (6 bands, 259 irreducible k-points) to 5 s (6 bands, 105 irreducible k-points) on 4 vCPUs, summing to 14 s.", "Together these used 19 vCPU-minutes."]}}